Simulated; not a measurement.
{"formula": "Gd2ZnPo2O6(SO4)2", "space_group": "P-1", "property": "altermagnetism and spin splitting", "method": {"name": "r²SCAN", "program": "dft", "known_error": "Its classing of a given order agreed with a second analysis for all 137 antiferromagnets in our tests, so it is as sure as the calculated order and structure."}, "notes": ["These values belong to the calculated collinear order, which may well not be the real one, and another order would have others.", "The values leave out spin–orbit coupling.", "The remaining notes are on the crystal's structure and ground state.", "Nearly all the compounds of Po from which the hull is built are copies of like elements' compounds, so a missing competing phase is likelier than usual.", "Without spin–orbit coupling, the gap in r²SCAN of a compound of Pb, Bi or Po can be far wider than the real one, as it is in PbTe and Bi₂Te₃.", "With spin–orbit coupling a gap in r²SCAN is usually too narrow, so it needn't be nearer the real one than the gap without.", "r²SCAN can choose the wrong magnetic order, or give one to a crystal that really has none."], "caution": "The crystal's structure or ground state is in some doubt; see the notes after the results.", "structure": {"cell": {"a": 5.329, "b": 7.92, "c": 8.123, "alpha": 62, "beta": 73.1, "gamma": 83.75}, "sites": [["Gd", "2i", 0.0633, 0.256, 0.5189], ["Zn", "1a", 0, 0, 0], ["Po", "2i", 0.5111, 0.7325, 0.1372], ["S", "2i", 0.2602, 0.7498, 0.7554], ["O", "2i", 0.1558, 0.5821, 0.7586], ["O", "2i", 0.1424, 0.7583, 0.9399], ["O", "2i", 0.186, 0.9189, 0.5929], ["O", "2i", 0.2608, 0.9416, 0.153], ["O", "2i", 0.2479, 0.5591, 0.3843], ["O", "2i", 0.2625, 0.1913, 0.7498], ["O", "2i", 0.4532, 0.2622, 0.2736]], "relaxed_in": "r²SCAN", "starting_structure": "a guess, made by putting other elements into another crystal's structure, with its cell estimated from like compounds, by learned potentials and a fit to DFT's volumes"}, "values": {"is_altermagnet": false, "largest_spin_moment_within_a_sphere_μB": 6.85}, "ground_state": {"method": "r²SCAN", "program": "dft", "energy_above_hull_meV_per_atom": 0, "magnetic_order": "antiferromagnetic", "kind_of_order_is_decided_in_this_method": false}, "notes_on_the_results": {"notes": ["In the calculated order, spins are opposed in all of the Gd–Gd pairs at 3.73 Å and in all at 4.35 Å. The real crystal's pattern can be another.", "It isn't an altermagnet, since an inversion takes one spin's atoms to the other's, which makes the two spins' bands the same at every k-point. None of the orders that were searched is one.", "The remaining notes are on the crystal's structure and ground state.", "The magnetic order is undecided, since the lowest states are too close to rank with confidence."]}}